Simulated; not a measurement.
{"formula": "U2O5", "space_group": "C2/c", "property": "magnetic ground state among collinear orders", "method": {"name": "r²SCAN+U (U = 1 eV on uranium)", "program": "dft", "known_error": "On oxides and halides of Ce and uranium we have tested it on only two measured magnets, which are too few to give its error."}, "notes": ["The moments are spins alone, and a site's is that within a sphere whose radius is about 0.4 of its atom's shortest bond.", "A label such as U1 counts that element's sites, in the structure's order.", "The values with spin–orbit coupling rest on a further run, with no atom moved and the spins started along c. All the others leave it out. A small change in an actinide's spin doesn't show that the coupling matters little.", "The moments on uranium are the spins alone, without the orbital moment, which opposes the spin and is usually as large or larger. The real moments on uranium, and their order, may be quite different, or they may vanish.", "In our tests on UO₂, CeO₂ and CeF₃, the gap in r²SCAN+U was about 1 to 3 eV too narrow (against the measured gaps in Chen and Kaltsoyannis, J. Phys. Chem. C 126, 11426, 2022; Lukens et al., Chemical Science, 2023; and Itoh et al., Journal of Luminescence, 2009).", "With spin–orbit coupling a gap in r²SCAN+U is usually too narrow, so it needn't be nearer the real one than the gap without."], "caution": "Some of these results are doubtful; see the notes after them.", "values": {"magnetic_order": "ferrimagnetic", "kind_of_order_is_decided_in_this_method": true, "net_moment_μB_per_formula_unit": 0.0, "site_moments_μB": {"U1": 0.88, "U2": -0.83, "O1": -0.04}, "with_spin_orbit": {"sizes_of_spin_moments_μB": {"U": 0.79}}, "without_it_on_the_same_k_points": {"sizes_of_spin_moments_μB": {"U": 0.86}}, "list_of_orders": [{"order": "spins opposed in half of the U1–U2 pairs at 3.74 Å, all of the U1–U1 pairs at 4.00 Å, all of the U2–U2 pairs at 4.03 Å, half of the U1–U2 pairs at 4.11 Å, all at 4.18 Å and half of the U2–U2 pairs at 5.49 Å", "energy_meV_per_magnetic_atom": -7.5}, {"order": "the ground state's order (spins opposed in all of the U1–U2 pairs at 3.74 Å, none of the U1–U1 pairs at 4.00 Å, none of the U2–U2 pairs at 4.03 Å, all of the U1–U2 pairs at 4.11 Å, all at 4.18 Å and none of the U2–U2 pairs at 5.49 Å)", "energy_meV_per_magnetic_atom": -7.4}, {"order": "spins opposed in none of the U1–U2 pairs at 3.74 Å, none of the U1–U1 pairs at 4.00 Å, none of the U2–U2 pairs at 4.03 Å, none of the U1–U2 pairs at 4.11 Å, all at 4.18 Å and all of the U2–U2 pairs at 5.49 Å", "energy_meV_per_magnetic_atom": -5.4}, {"order": "parallel spins", "energy_meV_per_magnetic_atom": 0}]}, "structure": {"cell": {"a": 9.236, "b": 6.749, "c": 8.009, "beta": 115.41}, "sites": [["U", "4a", 0, 0, 0], ["U", "4e", 0, 0.4673, 0.25], ["O", "4e", 0, 0.1082, 0.25], ["O", "8f", 0.0083, 0.3027, 0.9615], ["O", "8f", 0.2333, 0.4714, 0.3623]], "relaxed_in": "r²SCAN+U (U = 1 eV on uranium)", "starting_structure": "a calculated one from the Open Quantum Materials Database"}, "ground_state": {"method": "r²SCAN+U", "program": "dft", "energy_above_hull_meV_per_atom": 0}, "notes_on_the_results": {"notes": ["By their coarse meshes of k-points, the list's energies can be several meV off.", "Spins are opposed in all of the U1–U2 pairs at 3.74 Å and in none of the U1–U1 pairs at 4.00 Å. The pairs that O bridges at over 140° are U–O–U at 4.11 Å (142°) and 4.18 Å (175°), all opposed.", "No state is clearly lower than this one, of those found from 12 collinear starts. The list's distances and energies, per U, are from rougher runs with fewer k-points, on the structure relaxed from parallel spins. With the full k-points, and relaxed only where that promised a gain, this state lies 7.4 meV per U below parallel spins. Relaxing this order promised next to no gain, so its structure is the one to which the parallel start relaxed. The list leaves out further states, from −5.0 up.", "The electrons with a U may settle in several states, and this is the lowest that a search found in this cell."]}}